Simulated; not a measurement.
{"formula": "Pb6S5", "space_group": "C2/m", "property": "Seebeck coefficient against doping and temperature", "of": {"carriers": "holes"}, "method": {"name": "Boltzmann equation at a constant relaxation time, on r²SCAN's bands with spin–orbit coupling and without rVV10", "program": "The DFT code and BoltzTraP2 26.3.1", "known_error": "In our tests on six undoped semimetals at 300 K, it had the wrong sign in four, and missed the measured coefficients by 9 to 177 μV/K. In later tests with the DFT code on ScAs and WSi₂, whose bands overlap by over 1 eV, it had the right signs, and missed their small coefficients by up to 7 μV/K. Our only test on a doped crystal whose bands overlap by over 0.1 eV in r²SCAN was Cu₃SbSe₄, which is really a semiconductor, and there it missed measured coefficients by up to 340 μV/K."}, "notes": ["BoltzTraP2 interpolated the bands from 838 k-points that symmetry leaves distinct, and misses further points near the edges by about 4 meV.", "Each mass is that of one parabolic band with as many holes and the same conductivity or Seebeck coefficient. Those are of the holes alone, and count the undoped crystal's own among them.", "The values without an axis are for grains of all orientations side by side. In so low a symmetry the axes are the conductivity's principal ones, which are found anew at each doping and temperature.", "While one sign of carrier conducts, the coefficient depends on how the relaxation time changes with energy, and not on its length. The second set of values has scattering in proportion to the density of states, which in doped crystals missed measurements by more, nearly always falling short, and sometimes had the wrong sign. Among undoped semimetals it had the measured sign in CoSi, NbP, NbAs, TaAs and ScAs, but on r²SCAN's bands not in Fe₂VAl.", "Doping only moves the Fermi level in the static crystal's bands, which is crude at 10²¹ per cm³. Phonon drag and polarons are left out, and whether the crystal can be so doped or so heated isn't calculated."], "caution": "Some of these results are doubtful; see the notes after them.", "values": {"net_doping_per_cm3": [1e+18, 1e+19, 1e+20, 1e+21], "seebeck_coefficient_microvolt_per_K": {"300 K": [-15, -14, 5, 27], "600 K": [-14, -12, 2, 44], "900 K": [-9, -8, 1, 42]}, "seebeck_coefficient_with_scattering_by_density_of_states_microvolt_per_K": {"300 K": [15, 15, 13, 4], "600 K": [20, 20, 21, 13], "900 K": [22, 22, 23, 15]}, "seebeck_coefficient_by_axis_microvolt_per_K": {"best conducting": {"300 K": [43, 45, 56, 29], "600 K": [79, 80, 85, 52], "900 K": [89, 90, 92, 64]}, "second": {"300 K": [-46, -46, -37, 19], "600 K": [-71, -71, -66, 17], "900 K": [-77, -77, -75, -10]}, "third": {"300 K": [-84, -84, -73, 29], "600 K": [-119, -118, -113, 23], "900 K": [-120, -120, -118, -23]}}, "conductivity_over_relaxation_time_1e18_per_ohm_m_s": {"300 K": [34, 34, 33, 75], "600 K": [44, 44, 44, 72], "900 K": [54, 54, 54, 70]}, "conductivity_over_relaxation_time_by_axis_1e18_per_ohm_m_s": {"best conducting": {"300 K": [45, 46, 53, 170], "600 K": [60, 61, 67, 160], "900 K": [76, 77, 82, 150]}, "second": {"300 K": [33, 33, 29, 36], "600 K": [41, 41, 38, 35], "900 K": [49, 48, 46, 37]}, "third": {"300 K": [24, 23, 18, 19], "600 K": [31, 30, 26, 19], "900 K": [38, 37, 34, 22]}}, "undoped_seebeck_coefficient_microvolt_per_K": {"300 K": -15, "600 K": -14, "900 K": -9}, "undoped_seebeck_coefficient_with_scattering_by_density_of_states_microvolt_per_K": {"300 K": 15, "600 K": 20, "900 K": 22}, "undoped_seebeck_coefficient_by_axis_microvolt_per_K": {"best conducting": {"300 K": 43, "600 K": 79, "900 K": 89}, "second": {"300 K": -46, "600 K": -71, "900 K": -77}, "third": {"300 K": -84, "600 K": -119, "900 K": -120}}, "undoped_conductivity_over_relaxation_time_1e18_per_ohm_m_s": {"300 K": 34, "600 K": 44, "900 K": 54}, "undoped_conductivity_over_relaxation_time_by_axis_1e18_per_ohm_m_s": {"best conducting": {"300 K": 45, "600 K": 60, "900 K": 76}, "second": {"300 K": 33, "600 K": 41, "900 K": 49}, "third": {"300 K": 24, "600 K": 31, "900 K": 38}}, "undoped_carriers_of_each_sign_per_cm3": {"300 K": 1.6e+20, "600 K": 2.4e+20, "900 K": 3.6e+20}, "fermi_level_below_the_valence_band_top_eV": {"300 K": [0.36, 0.36, 0.38, 0.56], "600 K": [0.37, 0.37, 0.38, 0.55], "900 K": [0.38, 0.38, 0.39, 0.54]}, "conductivity_mass_in_electron_masses": {"300 K": [0.24, 0.24, 0.25, 0.38], "600 K": [0.28, 0.28, 0.29, 0.41], "900 K": [0.33, 0.33, 0.34, 0.45]}, "seebeck_mass_in_electron_masses": {"300 K": [0.61, 0.62, 0.73, 0.94], "600 K": [0.76, 0.76, 0.81, 0.88], "900 K": [0.8, 0.8, 0.81, 0.78]}, "highest_power_factor_over_relaxation_time_1e10_W_per_m_K2_s": {"300 K": 7.4, "600 K": 15, "900 K": 12}, "doping_at_that_power_factor_per_cm3": {"300 K": 6e+20, "600 K": 8e+20, "900 K": 1e+21}, "seebeck_coefficient_at_that_power_factor_microvolt_per_K": {"300 K": 37, "600 K": 47, "900 K": 42}, "overlap_of_these_bands_eV": 0.52}, "structure": {"cell": {"a": 7.131, "b": 12.358, "c": 7.203, "beta": 109.28}, "sites": [["Pb", "4i", 0.2595, 0, 0.748], ["Pb", "8j", 0.2384, 0.3404, 0.7402], ["S", "2a", 0, 0, 0], ["S", "4g", 0, 0.3262, 0], ["S", "4h", 0, 0.1658, 0.5]], "relaxed_in": "r²SCAN+rVV10", "starting_structure": "a calculated one from the Alexandria database"}, "ground_state": {"method": "r²SCAN+rVV10", "program": "dft", "energy_above_hull_meV_per_atom": 100, "magnetic_order": "none"}, "notes_on_the_results": {"notes": ["The undoped crystal's own electrons and holes change the coefficient by 10 μV/K or more up to 10²⁰ per cm³ at 300 K, up to 10²⁰ at 600 K and up to 10²¹ at 900 K, and the second set's often at heavier doping and lower temperature too. Those values, of which some even have their sign reversed, hang on the overlap, and on giving electrons and holes the same relaxation time. r²SCAN can close a real gap. HSE06 gives these bands no gap.", "The bands have an overlap of 0.52 eV, against an overlap of 0.40 eV without spin–orbit coupling. A narrow gap or an overlap can change much with the method, and these results with it.", "Within 0.3 eV of their top, the valence bands have maxima at the zone-boundary point k = (0, 0, 0.5) (one valley) and at a point near k = (0.47, 0, 0) (2 valleys, 0.22 eV lower). Here k is in the reciprocal axes of the conventional cell. Valleys with a barrier of under 15 meV between them count as one.", "If the real crystal has a gap, even HSE06 may leave it too narrow or closed, since the structure was relaxed without one, which can move the bonds that set it.", "The undoped values hang on the overlap, and the coefficient above all on the assumption that electrons and holes have the same relaxation time. At 300, 600 and 900 K the two sets disagree even in its sign, so the bands alone don't settle it.", "The highest power factor is sought among the dopings of 10¹⁷ to 10²¹ per cm³ that give the coefficient the carriers' own sign, and leave the Fermi level within 0.5 eV of the overlap. At 900 K it is still rising at one of those limits. At 300, 600 and 900 K its coefficient is under 100 μV/K in size, so the carriers' own conduction of heat would leave a poor thermoelectric.", "The remaining notes are on the crystal's structure and ground state.", "Spin–orbit coupling takes the ground state's density of states at the Fermi level from 0.05 to 0.11 per eV per atom."]}, "run_times": {"this_property": ["r²SCAN single point, 2 runs (11 atoms): 7 s (36 k-points) and 37 s (288 k-points) on 4 vCPUs (Intel Xeon).", "r²SCAN single point (11 atoms, 135 k-points): 2 s on one H100 GPU.", "r²SCAN single point with band energies (11 atoms, 180 k-points, bands at 241 k-points): 3 s on one H100 GPU.", "r²SCAN single point with band energies, 2 runs (11 atoms, 180 k-points): 19 s (bands at 30 k-points) and 20 s (bands at 27 k-points) on 4 vCPUs (Intel Xeon 6975P-C).", "r²SCAN+SOC single point with band energies, 4 runs (11 atoms, 192 k-points): from 26 s (bands at 46 k-points) to 93 s (bands at 271 k-points) on 16 vCPUs (AMD EPYC), summing to 4.8 min.", "BoltzTraP2, band interpolation and Boltzmann transport (11 atoms, 6 bands, 838 irreducible k-points): 24 s on 4 vCPUs (Intel Xeon).", "BoltzTraP2, band interpolation and search for valleys (11 atoms, 6 bands, 838 irreducible k-points): 23 s on 4 vCPUs (Intel Xeon).", "Together these used 85 vCPU-minutes and 5 s of an H100."]}}